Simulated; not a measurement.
{"formula": "BaGa4Sb2O12", "space_group": "I4/m", "property": "relaxed structure and formation energy", "method": {"name": "r²SCAN", "program": "dft", "known_error": "On oxides and halides in our tests, it missed measured formation enthalpies by 0.07 eV per atom and volumes by 1% on average. Its competing phases and elements may have used any of our builds. Put on one zero, their energies agreed within 0.13 meV per atom in nine of ten, but about one magnetic run in fifty ended in another state."}, "notes": ["A learned potential took the relaxation's first steps, and DFT finished it. No distortion of lower symmetry was looked for, except any that an order of spins or orbitals brings, so the crystal may be unstable against one.", "The values with spin–orbit coupling rest on a further run, with no atom moved. All the others leave it out.", "The hull is built from a list of measured and predicted phases of these elements, in the same method. Most of those were relaxed by a learned potential and then loosely by DFT, which in a few left the potential's cell as it was.", "A label such as O1 counts that element's sites, in the structure's order.", "The formation energy is relative to bcc Ba, α-Ga, rhombohedral Sb and O₂ molecules.", "Our list of phases has no other structure of this formula, so none was compared.", "The gap in r²SCAN is typically 20 to 30% too narrow, by our tests."], "values": {"formation_energy_eV_per_atom": -2.092, "energy_above_hull_meV_per_atom": 0, "cohesive_energy_eV_per_atom": 4.86, "band_gap_eV": 3.43, "gap_is_direct": true, "least_direct_gap_eV": 3.43, "density_g_per_cm3": 6.17, "volume_Å3_per_atom": 12.07, "magnetic_order": "none", "formation_energy_with_spin_orbit_eV_per_atom": -2.088, "band_gap_with_spin_orbit_eV": 3.44, "least_direct_gap_with_spin_orbit_eV": 3.44, "dimensions_of_bonding": 3, "is_polar": false, "nearest_neighbours_Å": {"Ga–O": 1.92, "Sb–O": 1.95, "Ba–O": 2.76}, "neighbours": {"Ba": "8 O (4 at 2.76 and 4 at 3.18 Å) [4 more O at 3.38 Å]", "Ga": "6 O at 1.92 to 2.05 Å [GaO₆ octahedron, angles 81 to 101°]", "Sb": "6 O at 1.95 to 2.01 Å [SbO₆ octahedron, angles 81 to 100°]", "O1": "1 Sb at 2.01 Å, 2 Ga at 2.05 Å and 2 Ba at 3.18 Å", "O2": "2 Ga at 1.94 Å and 1 Sb at 1.95 Å", "O3": "2 Ga at 1.92 and 1.96 Å and 1 Sb at 1.98 Å", "O4": "1 Sb at 2.00 Å, 2 Ga at 2.02 and 2.05 Å and 1 Ba at 2.76 Å"}, "shortest_distances_of_other_pairs_Å": {"Ga–Ga": 3.0, "Ga–Sb": 3.03, "Ba–Ga": 3.73, "Ba–Ba": 3.93}, "lowest_mixture_of_other_formulas": [{"formula": "Ga2O3", "space_group": "C2/m", "share_of_atoms": 0.526, "formation_energy_eV_per_atom": -2.087, "structure_is_from": "the Materials Project"}, {"formula": "BaSb2O6", "space_group": "P-31m", "share_of_atoms": 0.474, "formation_energy_eV_per_atom": -2.075, "structure_is_from": "the Materials Project"}], "energy_above_that_mixture_meV_per_atom": -11}, "structure": {"cell": {"a": 10.071, "c": 9.047}, "sites": [["Ba", "4e", 0, 0, 0.2174], ["Ga", "16i", 0.1496, 0.3361, 0.1656], ["Sb", "8h", 0.166, 0.6511, 0], ["O", "8h", 0.1516, 0.197, 0], ["O", "8h", 0.1592, 0.4576, 0], ["O", "16i", 0.0411, 0.6695, 0.168], ["O", "16i", 0.1533, 0.2012, 0.3351]], "relaxed_in": "r²SCAN", "before_relaxation": {"source": "a guess, made by putting other elements into another crystal's structure, and relaxing or resizing it with learned potentials", "space_group": "I4/m", "cell": {"a": 10.098, "c": 9.037}, "sites": [["Ba", "4e", 0, 0, 0.221], ["Ga", "16i", 0.1492, 0.3357, 0.1655], ["Sb", "8h", 0.1667, 0.6507, 0], ["O", "8h", 0.1518, 0.1976, 0], ["O", "8h", 0.1602, 0.4572, 0], ["O", "16i", 0.0414, 0.6694, 0.1681], ["O", "16i", 0.1533, 0.2011, 0.3344]]}}, "notes_on_the_results": {"notes": ["Through its 8 O, Ba shares a face with 1 Ba, edges with 4 Ga, and corners with 8 Ga and 8 Sb. Through its 6 O, Ga shares edges with 1 Ba, 2 Ga and 2 Sb, and corners with 2 Ba, 2 Ga (Ga–O–Ga 130°) and 2 Sb. Through its 6 O, Sb shares edges with 4 Ga, and corners with 4 Ba and 4 Ga.", "The relaxed crystal is itself among the listed phases, one built by analogy with a form of BaAl₄Sb₂O₁₂.", "No moments survive from a start with parallel spins.", "The band gap is direct, at Γ."]}, "run_times": {"relaxation_and_ground_state": ["The learned potential PET-MAD, first guess at the structure, which DFT may not use (38 atoms): 10 s on 4 vCPUs (Intel Xeon).", "r²SCAN single point, 2 runs (38 atoms): 10 s (3×3×3 k-mesh, spin-polarised) and 13 s (96 k-points) on 16 vCPUs (AMD EPYC).", "r²SCAN single point (38 atoms, 3×3×3 k-mesh): 13 s on 4 vCPUs (AMD EPYC).", "r²SCAN relaxation (38 atoms, 3×3×3 k-mesh, 5 steps): 13 s on 16 vCPUs (AMD EPYC).", "r²SCAN single point with band energies (38 atoms, 3×3×3 k-mesh, bands at 34 k-points): 17 s on 16 vCPUs (AMD EPYC).", "r²SCAN single point with band energies (38 atoms, 3×3×3 k-mesh, bands at 3 k-points): 16 s on 4 vCPUs (AMD EPYC).", "r²SCAN+SOC single point with band energies (38 atoms, 3×3×3 k-mesh, bands at 7 k-points): 26 s on 16 vCPUs (AMD EPYC).", "Together these used 24 vCPU-minutes."]}}